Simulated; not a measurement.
{"material": "amorphous Zn₅₄Mg₁₇In₁₅W₁₄ oxide", "family": "amorphous oxide semiconductors", "design": {"base": "Zn", "second": "In", "second_percent": 15, "third": "Mg", "third_percent": 17, "fourth": "W", "fourth_percent": 14}, "nominal_atomic_percent": {"In": 6.37, "Mg": 7.22, "O": 57.54, "W": 5.94, "Zn": 22.93}, "method": "One cell of this glass, which learned potentials quenched from the melt and DFT then relaxed. One cell's values scatter about the glass's. Springs kept the hot anions from pairing. So fast a quench leaves more disorder than a real glass has, and the composition may really crystallise or unmix. VASP then calculated the cells in r²SCAN+rVV10 at one k-point, without spin. A cell counts as relaxed if no force is over 0.15 eV/Å. A learned potential proposes how the ions follow a strain or a field, and directions in which it slides are pinned. That can leave one cell's modulus a fifth too high. The moduli are Voigt's averages, an upper bound. Neighbours are counted within 1.32 times the cation's usual distance to its three nearest anions, and their means are over the cations. The mean bond length averages each kind of bond's median. The formation energy is from the elements' crystals and molecules, whose runs had their own cutoff and k-meshes, with no correction. The electrons' responses are plain r²SCAN's. The spectrum is of independent electrons on a finer mesh, with the empty bands raised by HSE06's shift. Tauc's line is fitted where α is 30,000 to 200,000 per cm, and no gap is given where it ends well below the cells' lowest transitions. The index is at 633 nm, from ε∞ in a finite field, with that spectrum's dispersion.", "check_against_measurements": {"summary": "Against measurements on dense films and bulk glasses of oxides and oxynitrides, this method's mean error, and its root-mean-square error in a change, were: density 1% low and 5% (45 cases); Young's modulus 18% low and 21% (29 cases); index 1% high and 3% (34 cases); dielectric constant κ 3% low and 37% (76 cases); Tauc gap 13% low and 23% (31 cases, and 1 with no value). Over amorphous materials of all sorts, they were 1% high and 2% for 50 bond lengths, and 1% high and 13% for 53 coordination numbers. No formation energy or thermal conductivity was compared.", "properties": {"density": {"bar": "met", "least_change_taken_as_resolved": "12%"}, "Young's modulus": {"bar": "missed, with an error in a change of 21% (23% among films), against a bar of 11% and 64% for predicting no change", "least_change_taken_as_resolved": "26%"}, "refractive index": {"bar": "missed, with an error in a change of 4.1% among films, against a bar of 3.5% and 19% for predicting no change", "least_change_taken_as_resolved": "7%"}, "dielectric constant κ": {"bar": "missed, with an error in a change of 37% (45% among films), against a bar of 15% and 90% for predicting no change", "least_change_taken_as_resolved": "57%"}, "mean bond length": {"bar": "missed, with an error in a change of 2.7% among films, against a bar of 2% and 22% for predicting no change", "least_change_taken_as_resolved": "4%"}, "mean coordination number": {"bar": "missed, with an error in a change of 13% (15% among films), against a bar of 10% and 69% for predicting no change", "least_change_taken_as_resolved": "17%"}}}, "atoms_in_the_cell": {"In": 6, "Mg": 7, "O": 56, "W": 6, "Zn": 22}, "density_g_per_cm3": 5.878, "youngs_modulus_gpa": 92.911, "mean_coordination": 4.659, "mean_bond_length_angstrom": 2.003, "formation_energy_ev_per_atom": -1.965, "static_dielectric_constant": 16.318, "refractive_index": 2.016, "bulk_modulus_gpa": 87.584, "shear_modulus_gpa": 35.109, "electronic_dielectric_constant": 3.867, "hse06_gap_between_levels_at_gamma_ev": 3.348, "failures": [], "structure_from_the_learned_potential": {"cubic_cell_side_angstrom": 10.682, "positions_angstrom": {"In": [[3.947, 7.752, 7.71], [9.728, 0.294, 8.188], [7.735, 9.885, 5.349], [5.491, 2.606, 10.602], [2.611, 7.434, 0.81], [1.673, 0.242, 6.457]], "Mg": [[8.508, 7.986, 8.027], [6.774, 0.966, 7.792], [5.631, 4.523, 8.196], [0.244, 10.518, 3.627], [5.722, 3.33, 2.685], [7.059, 0.157, 2.202], [2.514, 2.41, 4.401]], "O": [[9.223, 3.434, 5.969], [5.722, 8.025, 6.045], [7.357, 7.707, 2.499], [5.769, 9.771, 0.841], [1.657, 4.188, 4.792], [2.343, 7.587, 9.135], [3.03, 9.516, 0.487], [4.009, 1.219, 0.656], [8.559, 0.937, 6.348], [8.473, 1.763, 9.026], [6.753, 1.999, 1.53], [5.91, 0.087, 6.16], [0.574, 0.562, 1.861], [4.14, 8.737, 3.744], [5.516, 5.282, 6.238], [9.537, 4.298, 8.839], [3.912, 0.82, 4.192], [7.025, 2.518, 4.349], [0.49, 8.043, 1.14], [8.473, 8.111, 5.994], [1.643, 5.57, 0.175], [6.436, 2.924, 7.229], [0.091, 6.115, 6.117], [0.809, 1.665, 7.928], [1.835, 2.63, 10.18], [10.051, 7.25, 8.931], [3.074, 2.086, 6.577], [2.014, 2.945, 2.392], [8.495, 10.462, 0.891], [4.809, 9.144, 8.971], [5.896, 0.802, 9.553], [1.033, 1.122, 4.775], [8.924, 0.391, 3.889], [4.627, 7.085, 1.094], [7.891, 9.758, 8.364], [3.215, 0.649, 8.911], [6.602, 4.358, 9.958], [2.956, 6.884, 6.138], [6.314, 9.939, 3.781], [9.673, 3.006, 3.522], [0.191, 10.184, 9.685], [7.552, 5.974, 4.55], [7.551, 6.263, 7.635], [9.805, 5.942, 3.339], [8.853, 6.067, 0.816], [9.69, 3.086, 0.594], [2.339, 6.543, 2.897], [1.932, 4.213, 7.983], [4.356, 3.566, 4.1], [7.005, 4.807, 2.316], [4.218, 3.177, 8.894], [0.25, 9.49, 7.024], [4.517, 5.994, 8.868], [4.494, 4.07, 1.134], [3.389, 9.657, 6.219], [0.751, 8.672, 4.207]], "W": [[2.674, 2.361, 8.356], [8.701, 2.126, 4.758], [4.377, 10.318, 10.288], [4.656, 10.116, 4.918], [8.144, 6.124, 2.52], [6.758, 6.553, 6.034]], "Zn": [[10.586, 6.566, 10.655], [5.419, 3.236, 5.631], [0.146, 2.557, 2.052], [5.252, 5.631, 0.093], [10.382, 9.856, 0.778], [2.622, 7.739, 4.477], [8.426, 4.412, 10.482], [5.429, 8.343, 2.259], [0.015, 2.897, 9.549], [2.196, 1.222, 1.136], [0.836, 8.648, 8.808], [10.247, 5.655, 7.82], [0.49, 7.247, 2.896], [2.598, 5.608, 9.123], [8.301, 3.275, 7.725], [10.469, 4.646, 4.78], [2.034, 5.25, 6.319], [10.504, 7.996, 5.776], [8.395, 1.682, 0.368], [7.292, 9.996, 10.138], [2.57, 3.974, 0.835], [2.968, 4.807, 3.43]]}}, "structure_relaxed_by_dft": {"cubic_cell_side_angstrom": 10.667, "positions_angstrom": {"In": [[3.97, 7.751, 7.672], [9.705, 0.288, 8.179], [7.751, 9.89, 5.351], [5.475, 2.588, 10.609], [2.593, 7.426, 0.808], [1.714, 0.234, 6.483]], "Mg": [[8.464, 7.995, 8.039], [6.761, 0.954, 7.79], [5.613, 4.483, 8.181], [0.267, 10.505, 3.65], [5.71, 3.331, 2.692], [6.932, 0.13, 2.127], [2.53, 2.406, 4.413]], "O": [[9.216, 3.441, 5.989], [5.73, 8.003, 6.071], [7.347, 7.737, 2.453], [5.735, 9.764, 0.812], [1.654, 4.175, 4.782], [2.351, 7.594, 9.085], [3.022, 9.483, 0.463], [4.031, 1.187, 0.697], [8.545, 0.954, 6.376], [8.495, 1.772, 9.054], [6.749, 2.012, 1.543], [5.906, 0.091, 6.163], [0.587, 0.552, 1.88], [4.184, 8.727, 3.715], [5.55, 5.261, 6.241], [9.544, 4.294, 8.847], [3.902, 0.823, 4.177], [7.019, 2.514, 4.356], [0.487, 8.027, 1.122], [8.456, 8.1, 6.0], [1.625, 5.555, 0.159], [6.43, 2.906, 7.241], [0.084, 6.111, 6.102], [0.798, 1.681, 7.921], [1.831, 2.611, 10.156], [10.016, 7.269, 8.914], [3.073, 2.065, 6.591], [2.026, 2.93, 2.403], [8.46, 10.425, 0.913], [4.873, 9.086, 8.964], [5.855, 0.807, 9.531], [1.065, 1.116, 4.798], [8.977, 0.405, 3.941], [4.592, 7.03, 1.072], [7.86, 9.768, 8.365], [3.178, 0.608, 8.885], [6.586, 4.334, 9.935], [2.978, 6.883, 6.102], [6.335, 9.968, 3.796], [9.664, 3.021, 3.521], [0.187, 10.195, 9.685], [7.543, 5.989, 4.507], [7.626, 6.218, 7.61], [9.781, 5.941, 3.313], [8.816, 6.054, 0.799], [9.68, 3.075, 0.617], [2.333, 6.53, 2.88], [1.973, 4.226, 7.936], [4.348, 3.554, 4.112], [6.93, 4.841, 2.295], [4.209, 3.15, 8.9], [0.252, 9.493, 7.019], [4.51, 5.967, 8.82], [4.472, 4.052, 1.139], [3.417, 9.631, 6.211], [0.768, 8.661, 4.2]], "W": [[2.615, 2.458, 8.335], [8.709, 2.132, 4.771], [4.274, 10.345, 10.149], [4.676, 10.11, 4.899], [8.104, 6.136, 2.507], [6.787, 6.541, 6.026]], "Zn": [[10.54, 6.541, 10.627], [5.449, 3.221, 5.621], [0.156, 2.547, 2.065], [5.257, 5.603, 0.083], [10.344, 9.842, 0.793], [2.647, 7.743, 4.439], [8.407, 4.387, 10.48], [5.404, 8.343, 2.159], [10.632, 2.829, 9.555], [2.241, 1.19, 1.22], [0.832, 8.649, 8.816], [10.09, 5.682, 7.773], [0.476, 7.239, 2.887], [2.597, 5.634, 9.117], [8.287, 3.278, 7.743], [10.453, 4.658, 4.732], [1.998, 5.294, 6.27], [10.5, 7.998, 5.775], [8.399, 1.65, 0.414], [7.212, 9.938, 10.146], [2.555, 3.961, 0.83], [2.972, 4.798, 3.417]]}}, "run_times": ["melt and quench on the learned potential PET-MAD-S 1.6 (with VASP's single points, to correct its pressure), 6 runs (97 to 101 atoms): 3,045 to 11,017 s each on 16 vCPUs (AMD EPYC).", "r²SCAN+rVV10 relaxation in VASP, 6 runs (97 to 101 atoms): 2,027 to 11,289 s each on 16 vCPUs (AMD EPYC, Intel Xeon).", "r²SCAN response to a field in VASP, 4 runs (97 to 99 atoms): 1,750 to 3,673 s each on 16 vCPUs (AMD EPYC, Intel Xeon).", "r²SCAN+rVV10 force constants in VASP, 4 runs (97 to 99 atoms): 1,869 to 2,850 s each on 16 vCPUs (AMD EPYC, Intel Xeon).", "r²SCAN+rVV10 elastic constants in VASP, 6 runs (97 to 101 atoms): 2,986 to 7,042 s each on 16 vCPUs (AMD EPYC, Intel Xeon).", "HSE06 levels in VASP, 4 runs (97 to 99 atoms): 167 to 422 s each on 16 vCPUs (AMD EPYC, Intel Xeon).", "r²SCAN optical spectrum in VASP, 4 runs (97 to 99 atoms): 1,290 to 2,205 s each on 16 vCPUs (AMD EPYC)."]}